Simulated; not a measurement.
{"formula": "C31H41ClCuN5O", "space_group": "P1", "property": "refractive index and optical absorption", "method": {"name": "r²SCAN+rVV10 by independent particles, moved to HSE06's gap, without excitons, local fields, phonons or spin–orbit coupling", "program": "dft", "known_error": "In our tests on three crystals of molecules or rare-gas atoms the refractive index was 6 to 9% too high, partly because their relaxed cells are denser than the measured ones."}, "notes": ["Local fields, which are strong in a molecule or a molecular ion, would lower the index most along its bonds, and can halve the birefringence, though they hardly changed a carbonate's.", "The onsets rest on HSE06's gap, which is too narrow in such crystals, and leave out excitons, which lower a real edge and so take back much of that error, or reverse it. In our two tests, that gap lay 0.3 and 0.4 eV above the measured edge of absorption.", "The remaining notes are on the crystal's structure and ground state.", "r²SCAN binds monovalent Cu in halides too weakly against divalent Cu and the metal, by 0.3 to 0.5 eV for each Cu atom in our tests against measurement. So it makes the real CuCl, CuBr and CuI unstable, and halides with less Cu too stable.", "r²SCAN+rVV10 puts Cu's and Ag's filled d levels too high, so such a compound's gap is typically 0.6 to 1.1 eV too narrow, and can close."], "structure": {"cell": {"a": 8.33, "b": 9.485, "c": 9.746, "alpha": 103.15, "beta": 106.69, "gamma": 93.26}, "sites": [["N", "1a", 0, 0, 0], ["N", "1a", 0.0034, 0.1053, 0.7563], ["N", "1a", 0.3199, 0.2148, 0.9517], ["N", "1a", 0.4386, 0.1232, 0.6206], ["N", "1a", 0.9827, 0.6514, 0.5389], ["H", "1a", 0.0086, 0.9562, 0.4489], ["H", "1a", 0.0246, 0.2992, 0.6819], ["H", "1a", 0.0884, 0.8633, 0.1329], ["H", "1a", 0.0813, 0.6881, 0.635], ["H", "1a", 0.1201, 0.5172, 0.1389], ["H", "1a", 0.1279, 0.9075, 0.6113], ["H", "1a", 0.1556, 0.2405, 0.2162], ["H", "1a", 0.1537, 0.1664, 0.6364], ["H", "1a", 0.1793, 0.5455, 0.4162], ["H", "1a", 0.2155, 0.786, 0.3435], ["H", "1a", 0.2603, 0.2886, 0.4097], ["H", "1a", 0.2474, 0.5021, 0.8044], ["H", "1a", 0.3294, 0.3782, 0.2924], ["H", "1a", 0.3548, 0.8161, 0.1511], ["H", "1a", 0.3705, 0.6691, 0.3346], ["H", "1a", 0.389, 0.789, 0.5976], ["H", "1a", 0.3941, 0.9797, 0.292], ["H", "1a", 0.4582, 0.5307, 0.5469], ["H", "1a", 0.4966, 0.6197, 0.0202], ["H", "1a", 0.5086, 0.2121, 0.1418], ["H", "1a", 0.5139, 0.6225, 0.7374], ["H", "1a", 0.5187, 0.433, 0.6836], ["H", "1a", 0.5525, 0.8614, 0.291], ["H", "1a", 0.5755, 0.8241, 0.553], ["H", "1a", 0.5652, 0.9234, 0.0562], ["H", "1a", 0.632, 0.4707, 0.195], ["H", "1a", 0.5955, 0.2812, 0.5277], ["H", "1a", 0.6035, 0.0854, 0.8969], ["H", "1a", 0.6876, 0.1056, 0.3464], ["H", "1a", 0.7488, 0.6762, 0.6477], ["H", "1a", 0.7826, 0.1963, 0.7854], ["H", "1a", 0.8157, 0.8147, 0.184], ["H", "1a", 0.8094, 0.6409, 0.903], ["H", "1a", 0.7957, 0.0335, 0.5586], ["H", "1a", 0.8341, 0.4572, 0.8346], ["H", "1a", 0.8407, 0.9155, 0.6772], ["H", "1a", 0.9242, 0.18, 0.2638], ["H", "1a", 0.9314, 0.4028, 0.1108], ["H", "1a", 0.9777, 0.6007, 0.8301], ["H", "1a", 0.9563, 0.587, 0.2071], ["H", "1a", 0.9761, 0.2663, 0.9281], ["Cu", "1a", 0.1956, 0.0243, 0.9244], ["C", "1a", 0.0008, 0.9065, 0.538], ["C", "1a", 0.0238, 0.4925, 0.1894], ["C", "1a", 0.1023, 0.4489, 0.3342], ["C", "1a", 0.1015, 0.2185, 0.7232], ["C", "1a", 0.2178, 0.3318, 0.3123], ["C", "1a", 0.2483, 0.2949, 0.8575], ["C", "1a", 0.3092, 0.4402, 0.8806], ["C", "1a", 0.3514, 0.7838, 0.3637], ["C", "1a", 0.4168, 0.8654, 0.269], ["C", "1a", 0.4409, -0.001, 0.5817], ["C", "1a", 0.449, 0.506, 1.0017], ["C", "1a", 0.4433, 0.8434, 0.5302], ["C", "1a", 0.4553, 0.2795, 0.0686], ["C", "1a", 0.5241, 0.4237, 0.0978], ["C", "1a", 0.544, 0.5361, 0.6569], ["C", "1a", 0.6881, 0.9463, 0.0433], ["C", "1a", 0.6979, 0.3165, 0.4904], ["C", "1a", 0.7086, 0.0362, 0.9535], ["C", "1a", 0.7281, 0.5667, 0.6633], ["C", "1a", 0.7506, 0.217, 0.389], ["C", "1a", 0.7763, 0.4606, 0.545], ["C", "1a", 0.8263, 0.8847, 0.1122], ["C", "1a", 0.8454, 0.5666, 0.8169], ["C", "1a", 0.8662, 0.0629, 0.9365], ["C", "1a", 0.8834, 0.259, 0.3419], ["C", "1a", 0.8988, 0.9907, 0.6295], ["C", "1a", 0.9074, 0.5023, 0.4926], ["C", "1a", 0.9015, 0.1665, 0.8496], ["C", "1a", 0.9124, 0.7518, 0.4702], ["C", "1a", 0.9637, 0.4025, 0.3924], ["C", "1a", 0.9786, 0.913, 0.086], ["O", "1a", 0.7821, 0.722, 0.3637], ["Cl", "1a", 0.2745, 0.8048, 0.8466]], "relaxed_in": "r²SCAN+rVV10", "starting_structure": "a measured one from the Crystallography Open Database"}, "values": {"refractive_index_at_long_wavelengths": 1.71, "electronic_permittivity": 2.91, "refractive_index_at_589_nm": 1.75, "refractive_index_at_589_nm_by_polarisation": {"perpendicular to the ab plane": 1.68, "at 33° from a": 1.73, "at 36° from b": 1.83}, "birefringence_at_long_wavelengths": 0.114, "birefringence_at_589_nm": 0.148, "abbe_number": 18, "onset_of_direct_absorption_at_1_per_μm_eV": 3.1, "onset_above_band_gap_eV": 0.02, "onset_of_direct_absorption_at_10_per_μm_eV": 3.11, "direct_absorption_at_589_nm_per_μm": 0, "efficiency_of_an_ideal_solar_cell_0.5_μm_thick_by_direct_absorption_percent": 2.6}, "ground_state": {"method": "r²SCAN+rVV10", "program": "dft", "energy_above_hull_meV_per_atom": 144, "magnetic_order": "none"}, "notes_on_the_results": {"notes": ["Every transition is moved up by 1.25 eV, which makes the least direct gap 3.10 eV, as in HSE06. The band gap in HSE06 is 3.07 eV, and without phonons nothing is absorbed between the two.", "The transition across r²SCAN+rVV10's least direct gap, at Γ, is weak: its Kane energy 2|p|²/m is 0.05 eV, as a mean over polarisations. The first transition at that point whose mean Kane energy is 1 eV or more lies 3.01 eV higher. But absorption is strong just above that gap, so the transition across the least direct gap doesn't describe the edge.", "Some polarisation reaches 1 per μm at 3.10 eV, and each has done so by 3.88 eV. But they don't all reach it at once until 4.06 eV.", "Up to 10 eV, the mean ε₂, smoothed by 0.1 eV, has peaks of 1.1 at 3.6 eV, 4.3 at 6.4 eV, 1.5 at 7.3 eV and 1.8 at 9.2 eV.", "Sunlight (AM1.5G) offers 1.5 mA/cm² above the band gap of 3.07 eV, of which a film 500 nm thick on a mirror, with no reflection at its front, absorbs 1.0. With only the radiative loss of a perfect absorber with that gap, a film's efficiency would be 2.6%."]}, "run_times": {"this_property": ["HSE06 single point with band energies (80 atoms, 12 k-points, bands at 7 k-points): 1.8 min on 32 vCPUs (Intel Xeon).", "r²SCAN+rVV10 single point with independent-particle optics (80 atoms, 36 k-points, 292 bands, k·p interpolation between the k-points): 2.5 min on 16 vCPUs (Intel Xeon).", "r²SCAN+rVV10 single point with independent-particle optics (80 atoms, 36 k-points, 1 k-point for the optics, 101 empty bands): 2.0 min on 16 vCPUs (Intel Xeon).", "Together these used 2.1 vCPU-hours."]}}